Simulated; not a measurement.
{"formula": "ZrRhGa2", "space_group": "Cmcm", "property": "electric field gradients and quadrupole couplings", "method": {"name": "r²SCAN", "program": "dft", "known_error": "In our tests on 74 crystals, 83 quadrupole couplings of various elements lay typically 10% from the measured ones, and within 25% four times in five, though small ones can be far off."}, "notes": ["The gradients are for atoms at rest. Vzz is the tensor's principal value of largest size. A coupling is the size of eQVzz/h, for the isotope's tabulated quadrupole moment Q (Stone, IAEA, INDC(NDS)-0833, 2021)."], "caution": "Some of these results are doubtful; see the notes after them.", "structure": {"cell": {"a": 4.218, "b": 9.747, "c": 6.392}, "sites": [["Zr", "4c", 0, 0.0817, 0.25], ["Rh", "4c", 0, 0.7981, 0.25], ["Ga", "8f", 0, 0.3703, 0.0492]], "relaxed_in": "r²SCAN", "starting_structure": "a calculated one from the Alexandria database"}, "values": {"sites": {"Zr": {"Vzz_1e21_V_per_m2": -5.04, "asymmetry": 0.31, "isotope": "91Zr", "quadrupole_coupling_size_MHz": 21.4, "highest_NQR_line_MHz": 6.31}, "Rh": {"Vzz_1e21_V_per_m2": 5.79, "asymmetry": 0.24}, "Ga": {"Vzz_1e21_V_per_m2": 4.38, "asymmetry": 0.24, "Vzz_axis": "along b", "isotope": "69Ga", "quadrupole_coupling_size_MHz": 18.1, "highest_NQR_line_MHz": 9.14}}}, "ground_state": {"method": "r²SCAN", "program": "dft", "energy_above_hull_meV_per_atom": 15, "magnetic_order": "none"}, "notes_on_the_results": {"notes": ["By Löwdin's projections, Ga's p orbital along the axis of Vzz holds 0.74 electrons, and the two across it 0.83 each on average. These counts move charge from anions to cations, so they compare only between sites with like neighbours, and to about 0.03 electron. In our tests an imbalance of under 0.2 electron followed the gradient poorly.", "At Zr and Rh, a coarser mesh of k-points may change the gradient by up to a quarter, or by 0.04 × 10²¹ V/m² where it is small.", "The remaining notes are on the crystal's structure and ground state.", "The crystal lies 15 meV per atom above another structure of this formula, one built by analogy with a form of ZrCoGa₂, in space group I4mm."]}, "run_times": {"this_property": ["r²SCAN single point with electric field gradients, 2 runs (8 atoms): 14 s (1,350 k-points) and 24 s (3,240 k-points) on 16 vCPUs (AMD EPYC).", "r²SCAN single point (8 atoms, 750 k-points): 34 s on 4 vCPUs (AMD EPYC).", "Together these used 12 vCPU-minutes."]}}